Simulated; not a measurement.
{"film": "amorphous In–Ga–Zn oxide (In:Ga:Zn = 5:1:3)", "defect": "an oxygen vacancy", "method": "Plane-wave PAW DFT in VASP 6.6.1, with the potentials In_d, Ga_d_GW, Zn, O and H, at 450 eV, in a periodic amorphous cell of about 72 metal atoms, made self-consistent at the one k-point (¼, ¼, ¼). Each run begins with a rough one in PBEsol, which in a charged cell gives a BRMIX warning, as it starts from neutral atoms. Every run is a single point at a structure that r²SCAN relaxed in our DFT code, in a cell that a learned potential had quenched. A defect's structure is a minimum from a search about one site. It needn't be the lowest there, nor its charge the stable one. The cell has one defect for about 100 O, and a uniform background cancels any charge. Its O are matched to the perfect film's by the least movement, which also names any vacant site, and a distance from the defect is from the nearest of that site and its H. r²SCAN and LAK are meta-GGAs, and HSE06 is a screened hybrid. A hyperfine coupling, as ESR or ENDOR sees it, is between the cell's one unpaired electron and a nucleus, with the atoms at rest, scalar relativity and no spin–orbit coupling. It has an isotropic (Fermi contact) part and a dipolar one, and its principal values include both. The core's polarisation is included for O, and left out for the metals. The nuclear g-factors are 5.586 for ¹H, −0.758 for ¹⁷O, 1.231 for ¹¹⁵In, 1.344 for ⁶⁹Ga and 0.350 for ⁶⁷Zn, from PySCF's table. An atom's spin is that within its own sphere, so the atoms' spins add up to less than one, and H's small sphere holds only about 37% of a neutral H atom's. The spread is the share of the atoms over which the spin lies, by the participation ratio of their spins' sizes. The pattern's standard deviation is that in field of all the ESR lines together, resolved splittings included, from the couplings of all the cell's In, Ga and H, taken as those isotopes, over all directions, at a g of 2 and in a much greater field. It isn't one line's width, and where one nucleus gives most of it, ESR may see separate lines. In, Ga and Zn count as bonded to O within 2.65, 2.35 and 2.5 Å, and to H within 2.45, 2.2 and 2.25, and H to O within 1.3.", "film's_making": "The film is modelled by 6 cubic, periodic and stoichiometric cells of 168 atoms, with no surface and no hydrogen of their own. A learned potential cooled each from a melt, at 10 K/ps from 1,900 to 700 K, at no pressure. 2 more of this film's cells were dropped for beginning to crystallise. r²SCAN relaxed the cells to zero pressure, though a cube keeps a shear stress of about 1 GPa, and aged them: it put a vacancy (neutral, and +2) or a proton at each O, or a hydride beside each metal atom, relaxed, undid that and relaxed again, and kept any form that was over 0.04 eV lower with no O–O or metal–metal bond. A wider search can still find lower ones. A sputtered or ALD film isn't made so, and its structure may differ.", "known_errors": "Such a form is almost never the stable one, and many sites have none. Of about 2,100, 99% lay over the mean of the two neighbouring charges in HSE06, and a neutral H atom by 1.7 to 3.2 eV. In eight small radicals in r²SCAN, each element's largest principal values were on average within 3% of those of PySCF with all electrons. In another, whose spin lies in a p orbital of O, r²SCAN's isotropic part there was 50% too large, and HSE06's 4%. At a Zn with spin in its d shell, the core's term that is left out can exceed the isotropic coupling. In six defects' cells in r²SCAN, four k-points moved the largest isotropic coupling by at most 3%, though in three the gap closed, so a larger cell, which wasn't tried, might not hold the electron so. LAK's and HSE06's values are at r²SCAN's structure, and would differ at their own. No second code has repeated a film.", "lab_check": "Against the largest principal values at ten nuclei, of interstitial Zn in ZnSe, H in CaF₂, muonium in MgO and the radicals ZnH, GaO and InO, HSE06's median miss was 5%, with eight within 30%, which passes our bars of 15% and three quarters. r²SCAN's was 5%, and LAK's 6%. But the only Ga and In among them, in GaO and InO, were 46 and 68% too small in HSE06, 30 and 44% in r²SCAN, and 10 and 12% in LAK. We found no measured coupling of a vacancy, or in a film.", "series": "Hyperfine couplings: oxygen vacancies in amorphous In–Ga–Zn oxide (In:Ga:Zn = 5:1:3)", "cell": {"name": "cell 6, site 78", "atoms_with_no_defect": "In40 Ga8 Zn24 O96", "side_Å": 12.89, "film's_density_g/cm³": 6.31}, "charge": "+1", "metals_about_the_vacant_site_in_the_perfect_film": "In3Zn", "atoms_within_4_Å_of_the_defect_or_described_below,_by_their_numbers_in_this_cell,_xyz_in_Å": "the vacant site: 0.00 0.00 0.00; Zn 67: 1.12 1.50 0.17; In 7: -0.73 -0.05 1.98; In 11: -1.70 0.37 -1.42; O 143: -2.34 -0.15 0.54; O 156: -0.12 -2.24 1.05; In 18: 0.08 -2.59 -1.15; O 107: 1.75 -1.55 -1.67; O 150: -1.25 2.42 -1.03; Zn 71: 2.83 -1.00 -0.28; O 166: 2.85 0.77 0.73; O 165: 0.01 0.41 -3.01; O 81: -1.60 -1.66 -2.09; O 83: 1.56 2.43 -1.51; O 106: 1.09 0.44 3.05; O 160: 0.58 3.18 1.00; Zn 61: 0.03 2.31 -2.68; O 99: -1.79 1.82 2.46; Ga 46: 2.69 -0.09 2.40; O 146: 2.84 -1.79 1.59; In 31: -1.60 3.39 0.81; In 24: -4.25 -1.08 0.57", "about_this_form": ["A wider search in r²SCAN has since found a lower form at this site and charge.", "In r²SCAN this form's highest filled level lies over the conduction edge or within 0.6 eV of it, so in a larger cell the band may take its electrons."], "electrons": "one more than O²⁻, OH⁻, H⁻ and H₂ need", "spin's_spread": {"r²SCAN": 0.095, "LAK": 0.081, "HSE06": 0.072}, "atom_with_the_most_spin_in_its_sphere": {"r²SCAN": "Zn 67", "LAK": "Zn 67", "HSE06": "Zn 67"}, "nuclei,_which_are_any_H_and_the_atoms_with_the_most_spin_or_contact_density": [{"nucleus": "⁶⁷Zn of atom 67", "neighbours": "O at 1.95, 1.96 and 1.97 Å; nearest metal Zn at 2.69 Å", "from_the_defect_Å": 1.88, "in_the_perfect_film": "O at 1.90, 1.97, 1.98 and 1.99 Å; nearest metal Zn at 2.68 Å", "moved_from_there_Å": 0.14, "spin_in_s,_p_and_d": {"r²SCAN": "0.054 0.045 0.003", "LAK": "0.060 0.051 0.002", "HSE06": "0.057 0.047 0.004"}, "isotropic_coupling_MHz": {"r²SCAN": 246, "LAK": 261, "HSE06": 253}, "principal_values_MHz": {"r²SCAN": [237, 240, 262], "LAK": [251, 253, 279], "HSE06": [243, 245, 269]}}, {"nucleus": "¹¹⁵In of atom 7", "neighbours": "O at 2.11, 2.16, 2.17, 2.21 and 2.46 Å; nearest metal Zn at 3.02 Å", "from_the_defect_Å": 2.11, "in_the_perfect_film": "O at 2.12, 2.14, 2.18, 2.21, 2.26 and 2.42 Å; nearest metal Zn at 3.19 Å", "moved_from_there_Å": 0.07, "spin_in_s,_p_and_d": {"r²SCAN": "0.051 0.030 0.008", "LAK": "0.054 0.035 0.008", "HSE06": "0.064 0.034 0.009"}, "isotropic_coupling_MHz": {"r²SCAN": 1549, "LAK": 1491, "HSE06": 1776}, "principal_values_MHz": {"r²SCAN": [1511, 1513, 1622], "LAK": [1447, 1448, 1577], "HSE06": [1733, 1734, 1861]}}, {"nucleus": "¹⁷O of atom 106", "neighbours_(and_how_many_O_each_metal_has)": "Ga at 1.80 Å (4 O), In at 2.16 Å (5 O), In at 2.18 Å (6 O)", "from_the_defect_Å": 3.27, "in_the_perfect_film": "Ga at 1.80 Å (4 O), In at 2.18 Å (6 O), In at 2.19 Å (6 O)", "moved_from_there_Å": 0.04, "spin_in_s,_p_and_d": {"r²SCAN": "0.007 0.035 0.000", "LAK": "0.007 0.038 0.000", "HSE06": "0.008 0.035 0.000"}, "isotropic_coupling_MHz": {"r²SCAN": -60.8, "LAK": -61.6, "HSE06": -67.7}, "principal_values_MHz": {"r²SCAN": [-53.9, -54.0, -74.6], "LAK": [-54.6, -54.9, -75.4], "HSE06": [-60.3, -60.3, -82.4]}}, {"nucleus": "¹⁷O of atom 143", "neighbours_(and_how_many_O_each_metal_has)": "In at 2.12 Å (5 O), In at 2.13 Å (5 O), In at 2.17 Å (5 O)", "from_the_defect_Å": 2.41, "in_the_perfect_film": "In at 2.07 Å (5 O), In at 2.16 Å (6 O), Zn at 2.18 Å (5 O), In at 2.26 Å (6 O)", "moved_from_there_Å": 0.31, "spin_in_s,_p_and_d": {"r²SCAN": "0.007 0.033 0.000", "LAK": "0.007 0.037 0.000", "HSE06": "0.008 0.033 0.000"}, "isotropic_coupling_MHz": {"r²SCAN": -63.1, "LAK": -63.2, "HSE06": -72.9}, "principal_values_MHz": {"r²SCAN": [-56.3, -56.9, -76.1], "LAK": [-56.6, -56.6, -76.4], "HSE06": [-65.4, -66.3, -87.1]}}, {"nucleus": "¹¹⁵In of atom 24", "neighbours": "O at 2.11, 2.12, 2.12, 2.14 and 2.15 Å; nearest metal Ga at 3.04 Å", "from_the_defect_Å": 4.42, "in_the_perfect_film": "O at 2.07, 2.10, 2.11, 2.13 and 2.17 Å; nearest metal Zn at 2.97 Å", "moved_from_there_Å": 0.15, "spin_in_s,_p_and_d": {"r²SCAN": "0.007 0.003 0.001", "LAK": "0.006 0.004 0.001", "HSE06": "0.007 0.004 0.001"}, "isotropic_coupling_MHz": {"r²SCAN": 202, "LAK": 175, "HSE06": 200}, "principal_values_MHz": {"r²SCAN": [198, 198, 210], "LAK": [171, 171, 184], "HSE06": [195, 196, 210]}}, {"nucleus": "¹¹⁵In of atom 11", "neighbours": "O at 2.05, 2.13, 2.13, 2.14 and 2.33 Å; nearest metal Zn at 2.89 Å", "from_the_defect_Å": 2.25, "in_the_perfect_film": "O at 2.07, 2.14, 2.16, 2.16, 2.18 and 2.64 Å; nearest metal Zn at 2.93 Å", "moved_from_there_Å": 0.2, "spin_in_s,_p_and_d": {"r²SCAN": "0.005 0.002 0.002", "LAK": "0.004 0.000 0.002", "HSE06": "0.006 0.002 0.002"}, "isotropic_coupling_MHz": {"r²SCAN": 149, "LAK": 101, "HSE06": 169}, "principal_values_MHz": {"r²SCAN": [144, 145, 158], "LAK": [95, 96, 111], "HSE06": [163, 164, 181]}}], "ESR_pattern's_standard_deviation_mT": {"whole": {"r²SCAN": 163.4, "LAK": 155.8, "HSE06": 185.7}, "without_the_nucleus_that_adds_most": {"r²SCAN": 37.6, "LAK": 29.1, "HSE06": 35.4}}, "run_times": ["r²SCAN single point with spin, and hyperfine couplings, in VASP (167 atoms): 2,072 s on 16 vCPUs (AMD EPYC).", "LAK single point with spin, and hyperfine couplings, in VASP (167 atoms): 1,758 s on 16 vCPUs (Intel Xeon).", "HSE06 single point with spin, and hyperfine couplings, in VASP (167 atoms): 5,960 s on 32 vCPUs (Intel Xeon)."]}